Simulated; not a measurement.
{"formula": "Y6Zn5Sn", "space_group": "Immm", "property": "Bader charges", "method": {"name": "r²SCAN, with Bader's analysis of the density", "program": "our DFT code", "known_error": "In our tests on over 100 crystals, our DFT code's and VASP's mean charges of an element differed by 0.01 e in the median, and by about 0.3 e at most, in perchlorates, where our DFT code's match a calculation with all the electrons."}, "notes": ["Sites are numbered by element in the order of the structure's list, and are given only where an element's atoms differ by 0.05 e or more.", "A Bader charge is not an oxidation state: in a salt it's usually smaller, and in an alloy it also counts how the atoms share the space.", "Our own script averages the atoms' charges, and gives any maximum of the density on a bond between two like atoms of a non-metal or metalloid to those atoms.", "Electrons between the atoms, as in an electride, count as an atom's unless the density has a maximum there.", "The values leave out spin–orbit coupling."], "structure": {"cell": {"a": 5.09, "b": 7.192, "c": 15.3}, "sites": [["Y", "4g", 0, 0.24, 0], ["Y", "8l", 0, 0.2548, 0.3297], ["Zn", "2b", 0, 0.5, 0.5], ["Zn", "4i", 0, 0, 0.1679], ["Zn", "4j", 0.5, 0, 0.3291], ["Sn", "2c", 0.5, 0.5, 0]], "relaxed_in": "r²SCAN", "starting_structure": "a calculated one from the Alexandria database"}, "values": {"mean_charges_e": {"Y": 1.47, "Zn": -1.4, "Sn": -1.85}, "charges_of_unlike_sites_e": {"Zn1": -1.36, "Zn2": -1.48, "Zn3": -1.33}, "mean_basin_volumes_Å3": {"Y": 17.7, "Zn": 27.4, "Sn": 36.5}}, "ground_state": {"method": "r²SCAN", "program": "our DFT code", "energy_above_hull_meV_per_atom": 45, "magnetic_order": "none"}, "run_times": {"this_property": ["Our DFT code, r²SCAN single point with Bader charges (12 atoms, 320 k-points): 14 s on 16 vCPUs (AMD EPYC)."]}}